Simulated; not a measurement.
{"material": "NiAs on CdS(0001)", "family": "semiconductors under one contact", "design": {"semiconductor": "CdS", "face": "(0001)", "contact": "NiAs"}, "name": "NiAs on CdS(0001)", "semiconductor": "CdS", "semiconductor_face": "(0001)", "contact": "NiAs", "contact_structure": "NiAs type", "contact_space_group": "P6_3/mmc", "spin": "none, so any magnetic order is left out", "terminating_element": null, "segregated_element": null, "method": "Periodic cells of alternating semiconductor and contact, each with two interfaces and its own orientation of the contact, which takes the strain. The learned potential PET-MAD chose each cell's endings and arrangement. Our DFT code then relaxed all but the semiconductor's middle in r²SCAN (PAW, 480 eV). A barrier joins r²SCAN's Fermi level to the bulk's HSE06 band edges through the electrostatic potential in that middle, with spin–orbit coupling in the valence edge. It is the named face's, and the interface energy is the mean of that face's and the opposite one's. The interface energy is against the bulk semiconductor and the strained contact, whose strain energy is the learned potential's, at the chemical potentials given, which are in the middle of any range that is left free, and against the pure element for any added atoms. That with no reservoir has each cell at the potentials that favour it least, of those that the two crystals allow. A relaxation has settled once its forces are under 0.12 eV/Å and the next step promises under 0.03 eV, or once they are under 0.35 eV/Å and two steps have gained under 0.03 eV.", "check_against_measurements": {"summary": "The calculated electron barriers were compared with 84 published values, for cleanly laid metals and a few silicides on 16 semiconductors, and their difference between two semiconductors under one contact was 0.42 eV off (root mean square), or 0.38 eV without two partly finished cases. Diamond, SiC, GaN and ZnO were then set aside, as their barriers had been 0.6 to 1.2 eV off in separate checks of changing the contact, and on the other eleven it was 0.30 eV off, against 0.58 eV for predicting none, with barriers that were 0.16 eV too low on average, and nearly 0.4 eV on ZnS, ZnTe and CdTe. The difference between two contacts on one III–V crystal was worse than predicting none, and so was that between two nitrides or other such compounds on Si or Ge. On Ge, counting a later comparison, six of the seven contacts that were calculated under 0.35 eV measure 0.49 to 0.60. The ordered alloys, InAs, GaSb, AlSb, AlP, BP, BAs, BeTe, CdSe, the polar faces of CdS, compound contacts on any of these but Si and Ge, hole barriers, interface energies and the effect of changing the face are unchecked.", "properties": {"electron barrier": {"bar": "missed, with an error in a change of 0.42 eV, against a bar of 0.40 and 1.50 for predicting no change, once two partly finished cases are counted", "least_change_taken_as_resolved": "0.45 eV"}}, "failed": {"a barrier's change between two contacts on one III–V crystal": "an error in a change of 0.22 eV, against a bar of 0.40 and 0.17 for predicting no change", "a barrier's change between two nitrides or other such compounds on Si or Ge": "an error in a change of 0.36 eV, against a bar of 0.40 and 0.26 for predicting no change"}}, "notes": ["with one cell, the barrier is that of the arrangement found, and another search could give a different one", "on this polar face the barrier is rough, as the potential's slope in the semiconductor's middle is followed in a straight line to the face", "arsenic's chemical potential is against its layers as r²SCAN relaxed them, which lie much further apart than in grey arsenic", "every interface is clean and at 0 K; the search lets the outer 3 to 4 Å of each crystal mix, which for a reactive metal can take up most or all of the contact, as that may be only 11 Å thick", "the search is short and can miss the lowest arrangement, and the barriers have no image lowering or band bending", "the k-mesh is shifted to leave out the zone's centre, so states at a band's very edge aren't sampled; a negative barrier means that the Fermi level lies in the band, and its size is rough", "VASP supplied the band edges' small steps from the k-mesh to the true extrema, and the spin–orbit shift", "the search could add or remove outer atoms, so the element that meets the contact needn't be the one that usually ends this face"], "caution": "Some of these results are doubtful; see the notes after them.", "electron_barrier_eV": 0.36, "hole_barrier_eV": 1.81, "hse06_band_gap_eV": 2.16, "interface_energy_J_per_m2": 0.76, "interface_energy_with_no_reservoir_J_per_m2": 1.35, "values_are": "means over the cells", "cells_without_a_result": 0, "barrier_standard_error_eV": 0.14, "barrier_standard_error_is": "from the 0.14 eV by which such a contact's cells usually scatter", "chemical_potentials_against_the_elements_eV": {"Cd": -0.81, "S": -0.81, "Ni": -0.29, "As": -0.29}, "cells": [{"contact_face": "(0001)", "contact_strains_percent": [0.3, 0.3], "area_angstrom2": 45.2, "formula": "As24Cd21Ni27S24", "electron_barrier_eV": 0.36, "hole_barrier_eV": 1.81, "interface_energy_J_per_m2": 0.76, "rough_electron_barrier_at_the_opposite_face_eV": 0.45, "k_mesh": [4, 4, 1], "largest_force_eV_per_angstrom": 0.047, "relaxation_settled": true, "thickest_mixed_layer_angstrom": 0.0, "contact_atoms": 51, "contact_atoms_over_3.6_angstrom_from_the_semiconductors": 37, "structure_from_the_learned_potential": {"lattice_angstrom": [[0.0, 7.223, 0.0], [-6.256, -3.612, 0.0], [1.063, -0.61, 41.32]], "species": ["Ni", "Ni", "Ni", "Ni", "As", "As", "As", "As", "Ni", "Ni", "Ni", "S", "S", "S", "Cd", "Cd", "Cd", "S", "S", "S", "Cd", "Cd", "Cd", "S", "S", "S", "Cd", "Cd", "Cd", "S", "S", "S", "Cd", "Cd", "Cd", "S", "S", "S", "Cd", "Cd", "Cd", "S", "S", "S", "Cd", "Cd", "Cd", "S", "S", "S", "Cd", "Cd", "Cd", "S", "S", "S", "Ni", "Ni", "Ni", "Ni", "As", "As", "As", "As", "Ni", "Ni", "Ni", "Ni", "As", "As", "As", "As", "Ni", "Ni", "Ni", "Ni", "As", "As", "As", "As", "Ni", "Ni", "Ni", "Ni", "As", "As", "As", "As", "Ni", "Ni", "Ni", "Ni", "As", "As", "As", "As"], "cartesian_positions_angstrom": [[-3.179, 2.988, -16.636], [-3.097, -0.609, -16.633], [-0.031, 1.262, -16.635], [-0.016, 4.824, -16.447], [-5.118, -0.552, -15.368], [-2.121, 4.705, -15.364], [-5.319, 3.096, -15.371], [-2.099, 1.212, -15.115], [-3.354, 3.003, -14.219], [-3.026, -0.769, -14.219], [-6.175, -2.211, -14.217], [-2.151, -1.152, -12.232], [-4.128, 2.444, -12.233], [-0.025, 2.358, -12.234], [-0.009, -0.027, -11.414], [-4.226, 0.026, -11.415], [-2.07, 3.651, -11.412], [-0.011, -0.01, -8.876], [-2.08, 3.629, -8.874], [-4.196, 0.017, -8.875], [-2.109, -1.188, -8.044], [-0.01, 2.401, -8.045], [-4.169, 2.423, -8.045], [-6.256, -1.204, -5.5], [-2.085, 6.019, -5.5], [-4.17, 2.408, -5.5], [-4.17, 0.0, -4.666], [0.0, 0.0, -4.666], [-2.085, 3.612, -4.666], [-4.17, 0.0, -2.112], [0.0, 0.0, -2.112], [-2.085, 3.612, -2.112], [-6.256, -1.204, -1.277], [-2.085, 6.019, -1.277], [-4.17, 2.408, -1.277], [-6.256, -1.204, 1.277], [-2.085, 6.019, 1.277], [-4.17, 2.408, 1.277], [-4.17, 0.0, 2.112], [0.0, 0.0, 2.112], [-2.085, 3.612, 2.112], [-4.17, 0.0, 4.666], [0.0, 0.0, 4.666], [-2.085, 3.612, 4.666], [-6.256, -1.204, 5.5], [-2.085, 6.019, 5.5], [-4.17, 2.408, 5.5], [-6.253, -1.208, 8.007], [-2.082, 6.016, 8.02], [-4.167, 2.405, 8.19], [-0.034, 0.026, 8.874], [-2.037, 3.625, 8.872], [-4.175, -0.051, 8.868], [-1.01, 0.598, 11.236], [-1.062, 4.188, 11.236], [-4.181, -1.171, 11.237], [-2.084, 6.021, 12.229], [-1.891, 2.404, 12.342], [-5.311, 0.438, 12.343], [-5.308, -2.833, 12.345], [-3.153, 0.646, 13.384], [-3.147, 4.171, 13.385], [-6.205, 2.416, 13.383], [-6.254, -1.199, 13.848], [-2.079, -1.197, 14.746], [-5.152, 0.676, 14.826], [-2.167, 2.428, 14.83], [-5.181, 4.136, 14.83], [-1.044, 4.24, 16.02], [-4.167, 2.411, 16.116], [-1.057, 0.589, 16.025], [-4.144, -1.208, 16.02], [-2.061, 2.415, 17.29], [-5.215, 0.587, 17.285], [-2.082, 6.021, 17.274], [-5.218, 4.232, 17.29], [-6.248, -1.2, 18.529], [-3.121, 0.599, 18.528], [-6.259, 2.407, 18.528], [-3.12, 4.223, 18.532], [-2.076, 2.41, 19.768], [-5.207, 0.605, 19.771], [-2.081, 6.026, 19.772], [-5.209, 4.213, 19.768], [-1.033, 4.22, 21.017], [-4.165, 2.402, 21.013], [-1.038, 0.602, 21.01], [-4.17, -1.2, 21.017], [-2.078, 2.41, 22.238], [-5.206, 0.604, 22.281], [-2.081, 6.023, 22.243], [-5.208, 4.212, 22.239], [-6.26, -1.18, 23.503], [-3.136, 0.584, 23.508], [-6.228, 2.406, 23.506], [-3.124, 4.215, 23.52]]}, "structure_relaxed_in_r2scan": {"lattice_angstrom": [[0.0, 7.223, 0.0], [-6.256, -3.612, 0.0], [1.06, -0.612, 41.382]], "species": ["Ni", "Ni", "Ni", "Ni", "As", "As", "As", "As", "Ni", "Ni", "Ni", "S", "S", "S", "Cd", "Cd", "Cd", "S", "S", "S", "Cd", "Cd", "Cd", "S", "S", "S", "Cd", "Cd", "Cd", "S", "S", "S", "Cd", "Cd", "Cd", "S", "S", "S", "Cd", "Cd", "Cd", "S", "S", "S", "Cd", "Cd", "Cd", "S", "S", "S", "Cd", "Cd", "Cd", "S", "S", "S", "Ni", "Ni", "Ni", "Ni", "As", "As", "As", "As", "Ni", "Ni", "Ni", "Ni", "As", "As", "As", "As", "Ni", "Ni", "Ni", "Ni", "As", "As", "As", "As", "Ni", "Ni", "Ni", "Ni", "As", "As", "As", "As", "Ni", "Ni", "Ni", "Ni", "As", "As", "As", "As"], "cartesian_positions_angstrom": [[-3.213, 3.006, -16.64], [-3.087, -0.636, -16.643], [0.028, 1.293, -16.65], [-0.021, 4.818, -16.515], [-5.102, -0.546, -15.349], [-2.123, 4.686, -15.36], [-5.344, 3.086, -15.369], [-2.114, 1.203, -15.211], [-3.353, 2.938, -14.248], [-2.97, -0.736, -14.25], [-6.251, -2.201, -14.254], [-2.144, -1.137, -12.234], [-4.112, 2.442, -12.227], [-0.04, 2.356, -12.244], [0.002, -0.022, -11.414], [-4.23, 0.019, -11.425], [-2.068, 3.662, -11.408], [-0.006, -0.009, -8.862], [-2.077, 3.631, -8.858], [-4.195, 0.016, -8.871], [-2.107, -1.185, -8.048], [-0.008, 2.402, -8.048], [-4.166, 2.42, -8.049], [-6.256, -1.204, -5.5], [-2.085, 6.019, -5.5], [-4.17, 2.408, -5.5], [-4.17, 0.0, -4.666], [0.0, 0.0, -4.666], [-2.085, 3.612, -4.666], [-4.17, 0.0, -2.112], [0.0, 0.0, -2.112], [-2.085, 3.612, -2.112], [-6.256, -1.204, -1.277], [-2.085, 6.019, -1.277], [-4.17, 2.408, -1.277], [-6.256, -1.204, 1.277], [-2.085, 6.019, 1.277], [-4.17, 2.408, 1.277], [-4.17, 0.0, 2.112], [0.0, 0.0, 2.112], [-2.085, 3.612, 2.112], [-4.17, 0.0, 4.666], [0.0, 0.0, 4.666], [-2.085, 3.612, 4.666], [-6.256, -1.204, 5.5], [-2.085, 6.019, 5.5], [-4.17, 2.408, 5.5], [-6.251, -1.207, 7.999], [-2.084, 6.016, 8.008], [-4.166, 2.407, 8.174], [-0.028, 0.022, 8.886], [-2.039, 3.621, 8.887], [-4.174, -0.041, 8.887], [-1.014, 0.595, 11.224], [-1.061, 4.203, 11.234], [-4.169, -1.169, 11.233], [-2.081, 6.031, 12.239], [-1.891, 2.416, 12.312], [-5.297, 0.458, 12.304], [-5.303, -2.834, 12.311], [-3.158, 0.656, 13.402], [-3.147, 4.168, 13.382], [-6.193, 2.424, 13.396], [-6.247, -1.19, 13.794], [-2.088, -1.208, 14.724], [-5.163, 0.674, 14.796], [-2.179, 2.414, 14.794], [-5.171, 4.132, 14.794], [-1.047, 4.232, 15.989], [-4.172, 2.408, 16.104], [-1.055, 0.584, 16.061], [-4.15, -1.204, 15.996], [-2.049, 2.44, 17.278], [-5.213, 0.597, 17.275], [-2.081, 6.029, 17.268], [-5.212, 4.251, 17.28], [-6.242, -1.185, 18.534], [-3.112, 0.621, 18.534], [-6.254, 2.426, 18.533], [-3.113, 4.239, 18.511], [-2.076, 2.413, 19.78], [-5.216, 0.592, 19.772], [-2.09, 6.024, 19.779], [-5.216, 4.21, 19.775], [-1.043, 4.198, 21.042], [-4.176, 2.376, 21.011], [-1.053, 0.578, 21.03], [-4.186, -1.221, 21.036], [-2.09, 2.38, 22.283], [-5.214, 0.592, 22.298], [-2.087, 6.016, 22.28], [-5.222, 4.19, 22.27], [-6.257, -1.172, 23.555], [-3.136, 0.586, 23.564], [-6.218, 2.408, 23.559], [-3.116, 4.221, 23.55]]}}], "notes_on_the_results": {"notes": ["in cell 1 the two interfaces together are rich in the semiconductor's anions, as the search could choose among a face's endings and add atoms; a real contact with fewer to draw on could have another barrier", "the search could add or remove atoms at the chemical potentials given, as if from a reservoir, and the interface energy includes what that gained; had the two crystals been their only source, with pure elements left over, the same cells would give 1.35 J/m², or less if those elements reacted in turn", "the calculated gap is 0.2 to 0.4 eV narrower than the measured one"]}, "run_times": ["structure search with the learned potential PET-MAD (96 atoms): 839 s on 16 vCPUs (AMD EPYC).", "r²SCAN relaxation in our DFT code (96 atoms): 108 s on 16 vCPUs (AMD EPYC).", "r²SCAN single point in our DFT code (96 atoms): 472 s on 16 vCPUs (Intel Xeon)."]}